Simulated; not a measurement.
{"formula": "Ni2InSbO6", "space_group": "R3", "property": "electric field gradients and quadrupole couplings", "method": {"name": "r²SCAN+U (U = 2.4 eV on Ni)", "program": "our DFT code", "known_error": "In our tests on 74 crystals, none a known magnet or with a U, 83 quadrupole couplings lay typically 10% from the measured ones, but small ones can be far off, and in four salts with nearly degenerate d orbitals Fe's Mössbauer splittings were mostly 1.6 to 3 times too large."}, "notes": ["The gradients are for atoms at rest. Vzz is the tensor's principal value of largest size. A coupling is the size of eQVzz/h, for the isotope's tabulated quadrupole moment Q (Stone, IAEA, INDC(NDS)-0833, 2021). A site's number counts its element's sites in the structure's order.", "Spin–orbit coupling is left out, which can move the gradients at and beside In and Sb. In our tests it moved some heavy elements' by next to nothing, and Bi's in Bi₂Se₃ by over half.", "The gradients are those of the magnetic state, whose order, uneven filling of the orbitals or slight distortion can give a site a gradient or an asymmetry that the structure's symmetry forbids. Where it makes a site's atoms differ, the largest is given. An NQR line leaves out the hyperfine field of that order, which would split it.", "The remaining notes are on the crystal's structure and ground state.", "In our tests on oxides of divalent Mn or Ni, the gap in r²SCAN with a U was mostly too narrow, by up to 1.8 eV.", "r²SCAN+U can choose the wrong magnetic order, or give one to a crystal that really has none."], "caution": "Some of these results are doubtful; see the notes after them.", "structure": {"cell": {"a": 5.228, "c": 14.067}, "sites": [["Ni", "3a", 0, 0, 0], ["Ni", "3a", 0, 0, 0.4946], ["In", "3a", 0, 0, 0.2064], ["Sb", "3a", 0, 0, 0.6972], ["O", "9b", 0.0137, 0.7162, 0.6015], ["O", "9b", 0.0254, 0.3468, 0.7625]], "relaxed_in": "r²SCAN+U (U = 2.4 eV on Ni)", "starting_structure": "a calculated one from the Materials Project"}, "values": {"sites": {"Ni1": {"Vzz_1e21_V_per_m2": 0.2, "asymmetry": 0.0, "isotope": "61Ni", "quadrupole_coupling_size_MHz": 0.798, "highest_NQR_line_MHz": 0.399}, "Ni2": {"Vzz_1e21_V_per_m2": 0.18, "asymmetry": 0.0, "isotope": "61Ni", "quadrupole_coupling_size_MHz": 0.706, "highest_NQR_line_MHz": 0.353}, "In": {"Vzz_1e21_V_per_m2": 4.72, "asymmetry": 0.0, "isotope": "115In", "quadrupole_coupling_size_MHz": 88.1, "highest_NQR_line_MHz": 14.7}, "Sb": {"Vzz_1e21_V_per_m2": 1.89, "asymmetry": 0.0, "Vzz_axis": "along c", "isotope": "121Sb", "quadrupole_coupling_size_MHz": 24.8, "highest_NQR_line_MHz": 7.45}, "O1": {"Vzz_1e21_V_per_m2": 5.89, "asymmetry": 0.71, "isotope": "17O", "quadrupole_coupling_size_MHz": 3.65, "highest_NQR_line_MHz": 1.01}, "O2": {"Vzz_1e21_V_per_m2": 8.45, "asymmetry": 0.55, "isotope": "17O", "quadrupole_coupling_size_MHz": 5.23, "highest_NQR_line_MHz": 1.49}}}, "ground_state": {"method": "r²SCAN+U", "program": "our DFT code", "energy_above_hull_meV_per_atom": 3, "magnetic_order": "ferrimagnetic"}, "notes_on_the_results": {"notes": ["By Löwdin's projections, Sb's p orbital along the axis of Vzz holds 0.59 electrons, and the two across it 0.59 each on average. These counts move charge from anions to cations, so they compare only between sites with like neighbours, and to about 0.03 electron. So small an imbalance says little about the gradient.", "The gradient at Ni1 and Ni2 is less sure than the known error says. In our repeats of gradients over 0.3 × 10²¹ V/m² that passed our other checks, our DFT code's and VASP's sizes differed by over a quarter at 17 of 48 sites of Ni and 12 of 44 of Ir, against 4% of all others.", "The remaining notes are on the crystal's structure and ground state.", "Its opposed Ni moments are equal, as in an antiferromagnet, and it counts as ferrimagnetic only because no symmetry relates their sites."]}, "run_times": {"this_property": ["Our DFT code, r²SCAN+U single point with electric field gradients (10 atoms, 7×7×7 k-mesh, spin-polarised): 66 s on 4 vCPUs (AMD EPYC).", "Our DFT code, r²SCAN+U single point (10 atoms, 7×7×7 k-mesh, spin-polarised): 79 s on 4 vCPUs (AMD EPYC).", "Together these used 9.7 vCPU-minutes."]}}